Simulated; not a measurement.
{"formula": "Ba2InSbO6", "space_group": "Fm-3m", "property": "point defect", "of": {"defect": "Mg on In's site"}, "method": {"name": "r²SCAN supercell at one k-point, searched from several starting structures in PBEsol, relaxed in VASP, given its energies by single points in our DFT code, corrected for its size, and set against HSE06's band edges", "program": "VASP 6.6.1 for the supercells' structures, with our DFT code for their energies, our DFT code for the band edges and the permittivity, and pydefect 0.10.1 for the correction", "known_error": "Twenty-four acceptors' levels were 0.26 eV from measured ones on average, and mostly too deep, and localised holes were up to 0.8 eV too deep; formation energies were 0.5 eV off for Schottky and Frenkel pairs, nearly all in halides, and a like calculation of neutral oxygen vacancies was 0.8 eV off. All those tests but the oxygen vacancies' had VASP's energies for the supercells, and not our DFT code's. The cells weren't relaxed again in our DFT code, which would usually change the energies only slightly. A capture's relaxation and emission peak are more sensitive to that."}, "notes": ["The remaining notes are on the crystal's structure and ground state.", "The gap of an oxide of Zn, Cd, In or tetravalent Sn in r²SCAN is often half the real one."], "caution": "Some of these results are doubtful; see the notes after them.", "structure": {"cell": {"a": 8.291}, "sites": [["Ba", "8c", 0.25, 0.25, 0.25], ["In", "4a", 0, 0, 0], ["Sb", "4b", 0.5, 0.5, 0.5], ["O", "24e", 0.26, 0, 0]], "relaxed_in": "r²SCAN", "starting_structure": "a calculated one from the Materials Cloud three-dimensional crystals database, as copied in the data set Massive Atomic Diversity"}, "values": {"host_band_gap_eV": 2.62, "stable_charges": null, "transition_levels": [{"charges": "+1/0", "above_valence_band_eV": null, "below_conduction_band_eV": null}, {"charges": "0/-1", "above_valence_band_eV": null, "below_conduction_band_eV": null}], "formation_energy_with_fermi_level_at_valence_band_top_eV": {"+1": null, "0": 1.07, "-1": 1.81}, "formation_energy_with_fermi_level_in_mid_gap_eV": 0.5, "growth_for_these_energies": {"favours_the_defect": "most", "chemical_potentials_from_elements_at_0_K_eV": {"Mg": -4.85, "In": -3.47}, "in_equilibrium_with": ["O₂ gas at 1000 K and 1 bar", "solid Ba₄InSbO₈ from the Materials Project", "solid MgO from the Materials Project", "solid Ba₃MgSb₂O₉ from the Materials Project"]}, "unpaired_electrons": {"+1": null, "0": 1, "-1": 0}, "capture_of_a_carrier": {"charge_before": 0, "captures": "electron", "zero_phonon_line_eV": 1.88, "relaxation_energy_eV": 0.91, "mean_phonon_energy_meV": 52, "huang_rhys_factor": 17.4, "classical_barrier_to_nonradiative_capture_eV": 0.26, "emission_peak_if_radiative_eV": 0.97, "emission_width_at_300_K_eV": 0.59}}, "ground_state": {"method": "r²SCAN", "program": "our DFT code", "energy_above_hull_meV_per_atom": 0, "magnetic_order": "none"}, "notes_on_the_results": {"notes": ["Charges from +3 to −1 were calculated, in a supercell of 60 atoms whose images lie 10.2 Å apart. There, at one mean-value k-point, away from Γ, VASP relaxed 16 defect structures with PBEsol, and then, with r²SCAN, the best at each charge that the defect held. A relaxation stops, often at its first step in the second functional, once it is predicted to gain under 4 meV more in the first or 8 meV in the second, and that gain is counted. One that runs out of steps may have up to 50 meV left. The size correction (after Kumagai and Oba) uses a static permittivity of 18.2.", "Aligned by the mean electrostatic potential, HSE06's valence-band top lies 0.83 eV below r²SCAN's, and its conduction-band bottom 0.21 eV above r²SCAN's, whose gap is 1.57 eV with the supercell's settings. These values leave out spin–orbit coupling, which hardly changes the ground state's gap. Unless it is said below, a deep level stays put while those edges move, so its depth changes by that edge's shift.", "The formation energies and levels are from single points in our DFT code with r²SCAN, at the same k-point, on the structures that VASP relaxed: the perfect cell's and the defect's at charges of +3, +2, +1, 0 and −1, and also as the trapped hole distorts it. The elements' energies are our DFT code's too, as the chemical potentials are. The structures, the spins, the orbitals that decide which states count and the relaxation that follows a capture are VASP's. So are r²SCAN's own gap and band edges above, and the energy by which the perfect crystal traps a carrier, which therefore compares only roughly with the energies here.", "The level (+1/0) isn't settled, since if the localised hole comes out too deep, it comes out too near the valence band. At the level (0/−1) the hole is localised on a single O (one with 4 Ba, 1 Mg and 1 Sb neighbours). Its energy is taken from the orbital that it empties, in the distorted cell with that orbital filled, since r²SCAN would spread it out, and moves with the valence-band top from r²SCAN to HSE06.", "At a charge of −1, it has 6 O at 2.15 Å, where In had 6 O at 2.16 Å. At a charge of +1, it has 6 O at 1.96 to 2.23 Å, where In had 6 O at 2.16 Å, and lies 0.3 Å off the site, and one O atom has moved 1.5 Å off its site, and two O have formed a bond of 1.51 Å. At a charge of 0 the defect has the localised hole. 67% of its orbital is on one O, with 16% in all on two more O nearby. The first O's bond to Sb, of 1.97 Å, lengthens by 0.09 Å, its bond to Mg, of 2.15 Å, lengthens by 0.05 Å, and its 4 bonds to Ba, of 2.84 to 2.95 Å, lengthen by between 0.03 and 0.11 Å. Farther out, one O at 2.82 Å moves most, by 0.18 Å.", "At a charge of 0 the defect can capture an electron from the conduction-band bottom, which frees 1.88 eV. The atoms then move, by 2.4 amu^½ Å in mass-weighted distance, and give 0.91 eV to phonons, so the emission peaks at 0.97 eV. Of that relaxation, 0.36 eV is the correction for the cell's size, mostly for the ions' polarisation beyond it. The motion and its forces are only those within the cell. By the forces that set off that motion, the phonons' mean energy is 52 meV, and so the Huang–Rhys factor is 17. That makes the band 0.51 eV wide at half its height in the cold, and 0.59 eV at 300 K. The two states' parabolas cross 0.26 eV up, which is the classical barrier to capture without light. Any error in HSE06's gap passes into these energies. Stiff modes rule the phonons' mean energy, so the Huang–Rhys factor is a lower bound. In our tests in GaN, this method's emission peaks were 0.15 to 0.9 eV too low.", "A state at a charge of +2 isn't counted, since this method can't put a further, loosely held hole on the same footing as the trapped first one.", "By this method a hole also traps itself in the perfect crystal, by 0.28 eV, so no more than the rest of its depth binds it to the defect.", "O₂ is taken as no richer than at 1000 K and 1 bar, and all else is at 0 K. With the Fermi level less than 0.81 eV below the conduction-band bottom its energy is below zero, so it would form until it had pushed the Fermi level back.", "The charge 0 is stable by only 0.23 eV, which is within this method's error, so it may not be stable at all. This Mg has no valence electron left to give once the defect's charge is −1, so at +1 the further holes are on the host's atoms. Only the nearest neighbours are listed, so longer bonds may be left out. HSE06 often makes so wide a gap too narrow, by a few tenths of an eV or, in the widest, by over 2 eV, so levels may lie further from one edge or both than is given, and one just inside the true gap may be missed. The edges' error also passes into the formation energies of charged states, and of those with a shallow or localised carrier.", "With two or more holes, this defect may have a lower structure than the search found, since two O atoms can then bond, and not every pair was tried. So the values that this is likeliest to change aren't given, and the others are for the structures that were found."]}, "run_times": {"this_property": ["Our DFT code, HSE06 single point (10 atoms, 4×4×4 k-mesh): 19 s on 16 vCPUs (AMD EPYC).", "Our DFT code, r²SCAN single point with band energies, 2 runs (10 atoms, 5×5×5 k-mesh): 6 s (bands at 4 k-points) and 25 s (bands at 16 k-points) on 4 vCPUs.", "Our DFT code, r²SCAN DFPT Γ-point phonons, permittivity and Born charges with their ground state (10 atoms, 5×5×5 k-mesh, further k-points of its own for the field's response): 25 s on 16 vCPUs (AMD EPYC).", "pydefect, finite-size charge corrections, 22 runs: 1 to 3 s each on 4 vCPUs, summing to 43 s.", "Our DFT code, r²SCAN single point, 7 runs (60 atoms, 1 k-point): from 56 s to 2.4 min (spin-polarised) on 4 vCPUs (Intel Xeon), summing to 11 min.", "Its runs, timed or not, include those on the perfect crystal, and any on an element, but not those behind its hull of competing phases."]}}